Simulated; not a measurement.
{"formula": "CsSb", "space_group": "P2_1/c", "property": "Bader charges", "method": {"name": "r²SCAN+rVV10, with Bader's analysis of the density", "program": "our DFT code", "known_error": "In our tests on over 100 crystals, our DFT code's and VASP's mean charges of an element differed by 0.01 e in the median, and by about 0.3 e at most, in perchlorates, where our DFT code's match a calculation with all the electrons."}, "notes": ["A Bader charge is not an oxidation state: in a salt it's usually smaller, and in an alloy it also counts how the atoms share the space.", "Our own script averages the atoms' charges, and gives any maximum of the density on a bond between two like atoms of a non-metal or metalloid to those atoms.", "The values leave out spin–orbit coupling.", "The remaining notes are on the crystal's structure and ground state.", "Without spin–orbit coupling, a narrow gap in r²SCAN+rVV10 of a compound of Sb, Te, Hg or Tl can be too wide as well as too narrow."], "structure": {"cell": {"a": 15.147, "b": 7.346, "c": 14.289, "beta": 114.04}, "sites": [["Cs", "4e", 0.1082, 0.1946, 0.4765], ["Cs", "4e", 0.1607, 0.5848, 0.6816], ["Cs", "4e", 0.3462, 0.6307, 0.0397], ["Cs", "4e", 0.3756, 0.137, 0.8675], ["Sb", "4e", 0.0697, 0.6975, 0.3688], ["Sb", "4e", 0.0939, 0.0725, 0.7344], ["Sb", "4e", 0.4038, 0.1114, 0.1501], ["Sb", "4e", 0.4346, 0.6548, 0.8085]], "relaxed_in": "r²SCAN+rVV10", "starting_structure": "a measured one from the Crystallography Open Database"}, "values": {"mean_charges_e": {"Cs": 0.7, "Sb": -0.7}, "mean_basin_volumes_Å3": {"Cs": 41.9, "Sb": 48.8}}, "ground_state": {"method": "r²SCAN+rVV10", "program": "our DFT code", "energy_above_hull_meV_per_atom": 0, "magnetic_order": "none"}, "run_times": {"this_property": ["Our DFT code, r²SCAN+rVV10 single point with Bader charges (32 atoms, 32 k-points): 48 s on 16 vCPUs (Intel Xeon)."]}}